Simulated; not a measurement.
{"formula": "Nb2Se", "space_group": "C2/m", "property": "Raman spectrum", "method": {"name": "harmonic modes at Γ, from force constants by perturbation theory in r²SCAN", "program": "The DFT code, with our own scripts for the modes and their symmetries", "known_error": "In our tests on 8 metals, half of 23 measured Raman lines were met within 2.1%, but three were 13 to 15% off."}, "notes": ["Only a few kinds of bond are examined in naming a mode's motion, so it may also stretch others.", "The lines' areas aren't calculated.", "The k-points can move a metal's low modes far: in our tests a denser mesh raised one by half in one metal, and made a large imaginary one real in another."], "caution": "Some of these results are doubtful; see the notes after them.", "structure": {"cell": {"a": 14.044, "b": 3.434, "c": 9.35, "beta": 92.42}, "sites": [["Nb", "4i", 0.0849, 0, 0.3978], ["Nb", "4i", 0.2172, 0, 0.1221], ["Nb", "4i", 0.2565, 0, 0.6229], ["Nb", "4i", 0.4141, 0, 0.3546], ["Se", "4i", 0.1401, 0, 0.8594], ["Se", "4i", 0.4235, 0, 0.8148]], "relaxed_in": "r²SCAN", "starting_structure": "a measured one from the Crystallography Open Database"}, "values": {"lines_allowed_by_symmetry": 18, "strongest_line_cm-1": null, "strongest_line_percent_of_area": null, "strongest_line_efficiency_1e-9_per_cm_per_sr": null, "total_efficiency_1e-9_per_cm_per_sr": null, "lines": [{"frequency_cm-1": 73, "symmetry": "Bg", "kinetic_energy_and_motion": "Nb 73%, Se 27%"}, {"frequency_cm-1": 77, "symmetry": "Ag", "kinetic_energy_and_motion": "Nb 55%, Se 45%"}, {"frequency_cm-1": 99, "symmetry": "Ag", "kinetic_energy_and_motion": "Nb 58%, Se 42%"}, {"frequency_cm-1": 132, "symmetry": "Bg", "kinetic_energy_and_motion": "Nb 58%, Se 42%"}, {"frequency_cm-1": 134, "symmetry": "Ag", "kinetic_energy_and_motion": "Nb 70%, Se 30%"}, {"frequency_cm-1": 141, "symmetry": "Ag", "kinetic_energy_and_motion": "Nb 77%, Se 23%"}, {"frequency_cm-1": 143, "symmetry": "Bg", "kinetic_energy_and_motion": "Se 57%, Nb 43%"}, {"frequency_cm-1": 164, "symmetry": "Ag", "kinetic_energy_and_motion": "Nb 62%, Se 38%"}, {"frequency_cm-1": 170, "symmetry": "Ag", "kinetic_energy_and_motion": "Nb 67%, Se 33%"}, {"frequency_cm-1": 178, "symmetry": "Bg", "kinetic_energy_and_motion": "Nb 87%"}, {"frequency_cm-1": 192, "symmetry": "Ag", "kinetic_energy_and_motion": "Nb 65%, Se 35%; stretches Nb–Se"}, {"frequency_cm-1": 205, "symmetry": "Ag", "kinetic_energy_and_motion": "Nb 73%, Se 27%; stretches Nb–Se"}, {"frequency_cm-1": 205, "symmetry": "Bg", "kinetic_energy_and_motion": "Nb 77%, Se 23%; stretches Nb–Se"}, {"frequency_cm-1": 212, "symmetry": "Bg", "kinetic_energy_and_motion": "Nb 62%, Se 38%; stretches Nb–Se"}, {"frequency_cm-1": 218, "symmetry": "Ag", "kinetic_energy_and_motion": "Nb 65%, Se 35%; stretches Nb–Se"}, {"frequency_cm-1": 232, "symmetry": "Ag", "kinetic_energy_and_motion": "Nb 68%, Se 32%; stretches Nb–Se"}, {"frequency_cm-1": 236, "symmetry": "Ag", "kinetic_energy_and_motion": "Nb 77%, Se 23%; stretches Nb–Se"}, {"frequency_cm-1": 245, "symmetry": "Ag", "kinetic_energy_and_motion": "Nb 63%, Se 37%; stretches Nb–Se"}], "optical_modes_by_where_symmetry_allows_them": {"Raman": "12Ag + 6Bg", "infrared": "5Au + 10Bu"}}, "ground_state": {"method": "r²SCAN", "program": "dft", "energy_above_hull_meV_per_atom": 0, "magnetic_order": "none"}, "notes_on_the_results": {"notes": ["In r²SCAN the crystal has no gap, so any laser would be in resonance.", "A separate calculation of its harmonic spectrum, by frozen waves, found no imaginary mode at its own wavevectors."]}, "run_times": {"this_property": ["r²SCAN DFPT Γ-point phonons with their ground state (12 atoms, 432 k-points): 72 min on 16 vCPUs (AMD EPYC)."]}}